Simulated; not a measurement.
{"formula": "KV2O4(IO3)3", "space_group": "Ima2", "property": "the gap and the moments in HISS, a hybrid with two range separations", "method": {"name": "a middle-range hybrid, starting from the crystal as relaxed in r²SCAN", "program": "dft", "run_in": "HISS", "in_general": "HISS has exact exchange only at middle range (Lucero et al., 2012). Spin–orbit coupling and zero-point motion are left out. Allowing for those, in our tests it usually beat HSE06 in main-group semiconductors above 1.5 eV (tetrahedral ones mostly within 0.3), copper and silver halides, and wide-gap ionic crystals, though there it stays too narrow. Narrower gaps were too wide, and transition-metal oxides' by up to 3 eV. The DFT code gives the levels and the moments, and our own scripts find the band edges among them.", "caveats": ["The authors of HISS fitted its three parameters partly to the band gaps of a small set of solids, and this crystal may have been among them."]}, "notes": ["The DFT code calculated the crystal as relaxed in r²SCAN, with no atom moved, in HISS, which has exact exchange only at middle range, on PBE: at most 36%, where two electrons are 0.8 Å apart, and none where they meet or are far apart."], "structure": {"cell": {"a": 13.806, "b": 10.267, "c": 8.093}, "sites": [["K", "4b", 0.25, 0.1064, 0.0047], ["V", "8c", 0.129, 0.017, 0.4594], ["I", "4b", 0.25, 0.7199, 0.2141], ["I", "8c", 0.0113, 0.2457, 0.2268], ["O", "4a", 0, 0, 0.5043], ["O", "4b", 0.25, 0.5191, 0.8795], ["O", "4b", 0.25, 0.6525, 0.4179], ["O", "8c", 0.0408, 0.1581, 0.9037], ["O", "8c", 0.1005, 0.11, 0.2551], ["O", "8c", 0.0973, 0.6597, 0.7982], ["O", "8c", 0.1496, 0.6175, 0.1309], ["O", "8c", 0.1531, 0.141, 0.5743]], "relaxed_in": "r²SCAN", "starting_structure": "a measured one from the Crystallography Open Database"}, "values": {"band_gap_by_HISS_in_eV": 3.32, "excess_of_the_least_direct_gap_over_the_band_gap_by_HISS_in_eV": 0}, "notes_on_the_results": {"notes": ["Band gap (HISS): 3.32 eV, direct, at the zone-boundary point k = (1, 0, 0). r²SCAN's own gap is 1.85 eV, and direct. Here k is in the reciprocal axes of the conventional cell."]}, "run_times": {"this_calculation": ["HISS single point with band energies (38 atoms, 3×3×3 k-mesh, bands at 6 k-points): 4.3 min on 32 vCPUs (AMD EPYC)."]}}